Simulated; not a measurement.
{"formula": "Sr6Rh2Pt", "space_group": "P-31m", "property": "orbital make-up of the electronic states", "method": {"name": "r²SCAN, with Löwdin's projections of the states", "program": "our DFT code", "known_error": "In our tests on 61 crystals, our DFT code and VASP agreed within 0.05 eV on a centre and 1 point on a share nine times in ten, but another choice of orbitals often changes a share by 10 to 60% of itself, and typically moves a centre by 0.1 eV, or by 0.3 for an early metal's d and 0.7 for a metal's p."}, "notes": ["Our DFT code projects the states on free atoms' orbitals, made orthogonal by Löwdin's method, and our own script averages over energy, so counts and shares are approximate.", "A shell's centre is the mean energy of the middle 80% of its filled states, over all its element's atoms, and its marks are the means around their 10% and 90% points. Its count includes its share of the bonds, so a formally empty shell has one too.", "Energies are from the Fermi level, and states are counted down to −12 eV. A shell may have gaps between its marks, so its centre is a mean and needn't be a level. Weight in a distant band can pull a mark far out, and the centre too.", "Densities of states are of both spins, and are converged to about 5%, except beside narrow peaks and in dips. Those at the Fermi level are averaged over about 0.1 eV, so beside a steep edge they take in its tail.", "The rest of the states lies in shells that aren't named, such as most elements' outer s, or in no orbital, as between the atoms. Most metals' empty p shells aren't projected on, so their neighbours' counts and shares take in part of that weight.", "The empty d shell of Sr is projected on for the shares, and not for the counts.", "The d shell of Sr is wide enough to take in part of the neighbours' states, so its weight at the Fermi level can be too high.", "These states are calculated without spin–orbit coupling, which would split Pt 5d."], "values": {"filled_shells": {"Rh 4d": {"electrons_per_atom": 9.2, "centre_eV": -1.39, "lower_mark_eV": -1.8, "upper_mark_eV": -1.1}, "Pt 5d": {"electrons_per_atom": 9.6, "centre_eV": -2.69, "lower_mark_eV": -2.8, "upper_mark_eV": -2.5}}, "states_at_the_fermi_level_per_eV_per_atom": 0.45, "mean_states_per_eV_per_atom_in_ranges_from_the_fermi_level": {"−1.5 to 0 eV": 1.39, "−0.3 to 0 eV": 0.43, "0 to 0.3 eV": 0.5, "0 to 1.5 eV": 0.64}, "shares_at_the_fermi_level_percent": {"Sr 4d": 59, "Rh 4d": 8, "Pt 5d": 1, "the rest": 31}, "states_at_the_fermi_level_per_eV_per_atom_of_its_element": {"Sr 4d": 0.4, "Rh 4d": 0.16, "Pt 5d": 0.045}}, "structure": {"cell": {"a": 7.323, "c": 7}, "sites": [["Sr", "6k", 0.3357, 0, 0.2398], ["Rh", "2c", "1/3", "2/3", 0], ["Pt", "1b", 0, 0, 0.5]], "relaxed_in": "r²SCAN", "starting_structure": "a calculated one from the Alexandria database"}, "ground_state": {"method": "r²SCAN", "program": "our DFT code", "energy_above_hull_meV_per_atom": 62, "magnetic_order": "none"}, "notes_on_the_results": {"notes": ["Within 1.5 eV of the Fermi level the density of states, per eV and atom and averaged over about 0.1 eV, is highest (5.24) at −1.30 eV. It stays above half of that from −1.48 to −1.18 eV. Within 1.5 eV of the Fermi level it is lowest (0.39) at +0.80 eV."]}, "run_times": {"this_property": ["Our DFT code, r²SCAN single point with density of states, 2 runs (9 atoms, 180 k-points, 1,210-point k-mesh for the density of states): 24 to 28 s each on 16 vCPUs (AMD EPYC).", "Of these, the runs added for the analysis of the shells (methods run: r²SCAN) used 6.4 vCPU-minutes.", "Of these, the runs added for the analysis of the Fermi level (methods run: r²SCAN) used 7.5 vCPU-minutes.", "A calculation may also rest on runs that weren't added for it."]}}